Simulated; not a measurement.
{"formula": "NiCoFeO4", "space_group": "Imma", "property": "relaxed structure and formation energy", "method": {"name": "r²SCAN+U (U = 2.4 eV on Ni, 2.3 eV on Co and 2.5 eV on Fe)", "program": "dft", "known_error": "On oxides and halides with a U in our tests, it missed measured formation enthalpies by 0.03 eV per atom and volumes by 1% on average. Its competing phases and elements may have used one too. Put on one zero, their energies agreed within 0.13 meV per atom in nine of ten, but about one magnetic run in fifty ended in another state."}, "notes": ["A learned potential took the relaxation's first steps, and DFT finished it. No distortion of lower symmetry was looked for, except any that an order of spins or orbitals brings, so the crystal may be unstable against one.", "The hull is built from a list of measured and predicted phases of these elements, in the same method. Most of those were relaxed by a learned potential and then loosely by DFT, which in a few left the potential's cell as it was.", "The energies of the metals with a U, and of O₂, F₂ and Cl₂, each have a shift that is fitted to measured formation enthalpies.", "A label such as O1 counts that element's sites, in the structure's order.", "The formation energy is relative to Ni's fitted energy, Co's fitted energy, Fe's fitted energy and O₂'s fitted energy.", "Our list of phases has no other structure of this formula, so none was compared.", "In our tests on oxides, the gap in r²SCAN with a U missed measured ones by 0.5 eV on average, and was about as often too wide as too narrow.", "r²SCAN+U can choose the wrong magnetic order, or give one to a crystal that really has none."], "structure": {"cell": {"a": 5.782, "b": 5.772, "c": 8.254}, "sites": [["Ni", "4a", 0, 0, 0], ["Co", "4c", 0.25, 0.25, 0.25], ["Fe", "4e", 0, 0.25, 0.6164], ["O", "8h", 0, 0.0245, 0.248], ["O", "8i", 0.2411, 0.25, 0.018]], "relaxed_in": "r²SCAN+U (U = 2.4 eV on Ni, 2.3 eV on Co and 2.5 eV on Fe)", "before_relaxation": {"source": "a guess, made by putting other elements into another crystal's structure, and relaxing or resizing it with learned potentials", "space_group": "Imma", "cell": {"a": 5.759, "b": 5.781, "c": 8.217}, "sites": [["Ni", "4a", 0, 0, 0], ["Co", "4c", 0.25, 0.25, 0.25], ["Fe", "4e", 0, 0.25, 0.6194], ["O", "8h", 0, 0.0259, 0.2473], ["O", "8i", 0.2408, 0.25, 0.0174]]}}, "values": {"formation_energy_eV_per_atom": -1.402, "energy_above_hull_meV_per_atom": 12, "band_gap_eV": 1.56, "gap_is_direct": false, "least_direct_gap_eV": 1.66, "density_g_per_cm3": 5.73, "volume_Å3_per_atom": 9.84, "magnetic_order": "ferrimagnetic", "kind_of_order_is_decided_in_this_method": true, "net_moment_μB_per_formula_unit": 3.0, "dimensions_of_bonding": 3, "is_polar": false, "nearest_neighbours_Å": {"Fe–O": 1.86, "Co–O": 1.92, "Ni–O": 2.01}, "neighbours": {"Ni": "6 O (4 at 2.01 and 2 at 2.05 Å) [NiO₆ octahedron, angles 83 to 97°]", "Co": "6 O (2 at 1.92 and 4 at 1.95 Å) [CoO₆ octahedron, angles 84 to 96°]", "Fe": "4 O (2 at 1.86 and 2 at 1.94 Å) [FeO₄ tetrahedron]", "O1": "1 Fe at 1.94 Å, 2 Co at 1.95 Å and 1 Ni at 2.05 Å", "O2": "1 Fe at 1.86 Å, 1 Co at 1.92 Å and 2 Ni at 2.01 Å"}, "shortest_distances_of_other_pairs_Å": {"Ni–Ni": 2.89, "Co–Co": 2.89, "Ni–Co": 2.9, "Co–Fe": 3.35, "Ni–Fe": 3.37, "Fe–Fe": 3.47}, "lowest_mixture_of_other_formulas": [{"formula": "NiFe2O4", "space_group": "Imma", "share_of_atoms": 0.5, "formation_energy_eV_per_atom": -1.598, "structure_is_from": "the Materials Project"}, {"formula": "Co3O4", "space_group": "Fd-3m", "share_of_atoms": 0.333, "formation_energy_eV_per_atom": -1.309, "structure_is_from": "the Materials Project"}, {"formula": "Ni7O8", "space_group": "Fm-3m", "share_of_atoms": 0.153, "formation_energy_eV_per_atom": -1.166, "structure_is_from": "our own calculations"}, {"formula": "O2", "share_of_atoms": 0.014}], "energy_above_that_mixture_meV_per_atom": 12}, "notes_on_the_results": {"notes": ["Through its 6 O, Ni shares edges with 2 Ni and 4 Co, and corners with 6 Fe. Through its 6 O, Co shares edges with 4 Ni and 2 Co, and corners with 6 Fe. Through its 4 O, Fe shares corners with 6 Ni and 6 Co.", "The relaxed crystal is itself among the listed phases, one built by analogy with a form of NiMnFeO₄.", "Occupations of the d shells' natural orbitals, out of 1 for each spin, with U = 2.3 eV on Co and 2.5 eV on Fe and 2.4 eV on Ni: Ni, majority 1.00, 0.99 × 2, 0.98 × 2 and minority 1.00 × 2, 0.99, 0.17, 0.16; Co, majority 1.00 × 3, 0.35, 0.33 and minority 0.99 × 3, 0.30, 0.28; Fe, majority 1.00 × 2, 0.99 × 3 and minority 0.24, 0.21, 0.20, 0.14, 0.11.", "The band gap is indirect, from the zone-boundary point k = (0.5, 0, 0.5) to the zone-boundary point k = (0, 0, 1). Both edges of the gap belong to the minority spin. The least direct gap within one spin lies at Γ. Here k is in the reciprocal axes of the conventional cell."]}, "run_times": {"relaxation_and_ground_state": ["The learned potential PET-OMat, first guess at the structure, which DFT may not use (14 atoms): 8 s on 4 vCPUs (Intel Xeon).", "r²SCAN+U single point, 14 runs: from 8 s (14 atoms, 4×4×4 k-mesh, light settings) to 1.9 min (28 atoms, 32 k-points, spin-polarised, light settings) on 4 vCPUs, summing to 7.9 min.", "r²SCAN+U single point, 10 runs (spin-polarised, light settings): from 13 s (14 atoms, 192 k-points) to 36 s (28 atoms, 32 k-points) on 16 vCPUs (AMD EPYC), summing to 3.6 min.", "r²SCAN+U search for the lowest filling of the orbitals, 2 runs (14 atoms, 16 k-points, spin-polarised, light settings): 1.9 to 4.7 min each on 4 vCPUs (AMD EPYC).", "r²SCAN+U relaxation, 5 runs (14 atoms, spin-polarised): from 18 s (4×4×4 k-mesh, 3 steps) to 27 s (300 k-points, 2 steps) on 16 vCPUs (AMD EPYC), summing to 1.8 min.", "r²SCAN+U single point with band energies, 2 runs (14 atoms, 300 k-points, spin-polarised): 19 s (bands at 136 k-points) and 22 s (bands at 44 k-points) on 16 vCPUs (AMD EPYC).", "Together these used 2.6 vCPU-hours."]}}